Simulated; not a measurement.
{"formula": "SbP5O15", "space_group": "P2_1/m", "property": "Bader charges", "method": {"name": "r²SCAN+rVV10, with Bader's analysis of the density", "program": "our DFT code", "known_error": "In our tests on over 100 crystals, our DFT code's and VASP's mean charges of an element differed by 0.01 e in the median, and by about 0.3 e at most, in perchlorates, where our DFT code's match a calculation with all the electrons."}, "notes": ["Sites are numbered by element in the order of the structure's list, and are given only where an element's atoms differ by 0.05 e or more.", "A Bader charge is not an oxidation state: in a salt it's usually smaller, and in an alloy it also counts how the atoms share the space.", "Our own script averages the atoms' charges, and gives any maximum of the density on a bond between two like atoms of a non-metal or metalloid to those atoms.", "The values leave out spin–orbit coupling.", "The remaining notes are on the crystal's structure and ground state.", "The gap in r²SCAN+rVV10 is typically 20 to 30% too narrow, by our tests."], "caution": "The crystal's structure or ground state is in some doubt; see the notes after the results.", "structure": {"cell": {"a": 5.253, "b": 13.673, "c": 7.707, "beta": 102.22}, "sites": [["Sb", "2a", 0, 0, 0], ["P", "2e", 0.1876, 0.25, 0.4281], ["P", "4f", 0.1755, 0.082, 0.6611], ["P", "4f", 0.4907, 0.1416, 0.0107], ["O", "2e", 0.0494, 0.25, 0.2421], ["O", "2e", 0.4703, 0.25, 0.494], ["O", "2e", 0.5024, 0.25, 0.0783], ["O", "4f", 0.0407, 0.5635, 0.2271], ["O", "4f", 0.0543, 0.1614, 0.5297], ["O", "4f", 0.2368, 0.601, 0.9392], ["O", "4f", 0.2974, 0.5038, 0.6049], ["O", "4f", 0.3038, 0.0848, 0.0991], ["O", "4f", 0.3925, 0.1461, 0.8085]], "relaxed_in": "r²SCAN+rVV10", "starting_structure": "a calculated one from the Alexandria database"}, "values": {"mean_charges_e": {"Sb": 3.27, "P": 3.86, "O": -1.51}, "charges_of_unlike_sites_e": {"P1": 3.79, "P2": 3.83, "P3": 3.93, "O1": -1.52, "O2": -1.51, "O3": -1.58, "O4": -1.41, "O5": -1.58, "O6": -1.47, "O7": -1.48, "O8": -1.46, "O9": -1.59}, "mean_basin_volumes_Å3": {"Sb": 8.5, "P": 3.0, "O": 16.0}}, "ground_state": {"method": "r²SCAN+rVV10", "program": "our DFT code", "energy_above_hull_meV_per_atom": 96, "magnetic_order": "none"}, "notes_on_the_results": {"notes": ["The basins leave out 2% of the cell, where the density is under 0.001 electrons per bohr³.", "The remaining notes are on the crystal's structure and ground state.", "The crystal's relaxation moved far from the starting structure."]}, "run_times": {"this_property": ["Our DFT code, r²SCAN+rVV10 single point with Bader charges (42 atoms, 80 k-points): 38 s on 16 vCPUs (Intel Xeon)."]}}